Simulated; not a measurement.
{"formula": "CaP", "space_group": "P-62m", "property": "lattice thermal conductivity", "of": {"temperature_K": 600}, "method": {"name": "the phonons' Boltzmann equation with three-phonon, four-phonon and isotope scattering, and wave-like tunnelling between branches, on forces from r²SCAN", "program": "The DFT code, phono3py 4.13 and FourPhonon 1.3, with our own scripts for the force constants", "known_error": "In our test of r²SCAN near 300 K on 44 crystals that are bonded in three dimensions, it lay typically 13% above single crystals' measured values and 50% above polycrystals', and one in ten was off by a factor of 2."}, "notes": ["The conductivity is a mean over directions, for the perfect lattice as it is at 0 K, whether or not that survives to this temperature.", "The force constants were fitted to the forces in 90 randomly displaced supercells, with Born charges found by perturbation theory with r²SCAN.", "The strongest bonds set the cubic forces' share, which says little of a loosely held atom.", "The carriers' medians are weighted by the heat that each mode carries, and that of the free path needn't be the product of the other two. These medians follow whichever modes still carry the heat, so more scattering can raise them.", "Branches are counted from the lowest at each wavevector.", "The phonons' mesh has 891 wavevectors, and a listed mode's share of the heat is that of all its equivalent wavevectors together. The modes nearest Γ also stand for the longer waves that the mesh misses, so their shares, and those of the lowest frequencies, depend on the mesh.", "Tunnelling between branches is in the conductivity, and is left out of the shares of the heat and of the medians.", "The grains' walls are taken to scatter every phonon. The values by axis within one grain have the bulk crystal's tunnelling.", "An element's sites are numbered in the order in which the structure lists them.", "Wavevectors q are in the reciprocal axes of the conventional cell."], "values": {"conductivity_W_per_m_K": 4.2, "conductivity_by_axis_W_per_m_K": {"a": 4.1, "b": 4.1, "c": 4.3}, "isotopically_pure_conductivity_W_per_m_K": 4.2, "conductivity_in_100_nm_grains_W_per_m_K": 3.3, "conductivity_by_axis_within_one_100_nm_grain_W_per_m_K": {"a": 3.3, "b": 3.3, "c": 3.5}, "frequency_below_which_heat_is_carried_in_100_nm_grains_cm-1": {"50%": 112, "90%": 206}, "percent_of_heat_by_the_lowest_three_branches_in_100_nm_grains": 52, "lattice_thermal_diffusivity_mm2_per_s": 2.5, "isochoric_heat_capacity_MJ_per_m3_K": 1.68, "heat_carriers": {"median_free_path_nm": 13, "median_speed_km_per_s": 3.5, "median_lifetime_ps": 3.7, "percent_of_heat_capacity_that_carries_half_the_heat": 2.3}, "frequency_below_which_heat_is_carried_cm-1": {"50%": 96, "90%": 192}, "percent_of_heat_by_frequency_cm-1": {"0 to 25": 4, "25 to 50": 22, "50 to 75": 13, "75 to 100": 14, "100 to 125": 12, "125 to 150": 13, "150 to 175": 8, "175 to 200": 5, "200 to 225": 4, "over 225": 5}, "percent_of_heat_by_branch": {"1": 16, "2": 20, "3": 25, "4": 4, "5": 4, "6": 6, "7 to 36": 25}, "modes_that_carry_the_most_heat": [{"branch": 2, "at": "q = (1/9, 0, 1/11)", "equivalent_wavevectors": 12, "frequency_cm-1": 31, "speed_km_per_s": 3.9, "lifetime_ps": 46, "percent_of_heat": 5.6}, {"branch": 3, "at": "q = (1/9, 0, 0)", "equivalent_wavevectors": 6, "frequency_cm-1": 37, "speed_km_per_s": 6.5, "lifetime_ps": 25, "percent_of_heat": 4.7}, {"branch": 3, "at": "q = (0, 0, 1/11)", "equivalent_wavevectors": 2, "frequency_cm-1": 36, "speed_km_per_s": 6.7, "lifetime_ps": 48, "percent_of_heat": 3.4}, {"branch": 1, "at": "q = (1/9, 0, 0)", "equivalent_wavevectors": 6, "frequency_cm-1": 21, "speed_km_per_s": 3.7, "lifetime_ps": 40, "percent_of_heat": 2.6}, {"branch": 3, "at": "q = (1/9, 0, 1/11)", "equivalent_wavevectors": 12, "frequency_cm-1": 50, "speed_km_per_s": 6.3, "lifetime_ps": 5.4, "percent_of_heat": 1.7}, {"branch": 3, "at": "q = (1/9, 1/9, 0)", "equivalent_wavevectors": 6, "frequency_cm-1": 63, "speed_km_per_s": 6.4, "lifetime_ps": 9.0, "percent_of_heat": 1.3}, {"branch": 3, "at": "q = (2/9, 1/9, 1/11)", "equivalent_wavevectors": 24, "frequency_cm-1": 99, "speed_km_per_s": 5.8, "lifetime_ps": 3.3, "percent_of_heat": 1.3}, {"branch": 1, "at": "q = (1/9, 0, 1/11)", "equivalent_wavevectors": 12, "frequency_cm-1": 29, "speed_km_per_s": 3.7, "lifetime_ps": 11, "percent_of_heat": 1.2}], "heat_capacity_weighted_anharmonic_linewidth_percent_of_frequency": 2.6, "cubic_forces_at_classical_thermal_displacements_percent_of_harmonic": 29, "four_phonon_percent_of_heat_carrying_phonons_scattering": 12, "tunnelling_percent_of_conductivity": 10}, "structure": {"cell": {"a": 7.638, "c": 5.724}, "sites": [["Ca", "3f", 0.3083, 0, 0], ["Ca", "3g", 0.6428, 0, 0.5], ["P", "2e", 0, 0, 0.3042], ["P", "4h", "1/3", "2/3", 0.2007]], "relaxed_in": "r²SCAN", "starting_structure": "a calculated one from the Materials Project"}, "ground_state": {"method": "r²SCAN", "program": "dft", "energy_above_hull_meV_per_atom": 0, "magnetic_order": "none"}, "notes_on_the_results": {"notes": ["The conductivity would be 14% higher without four-phonon scattering, and 1% higher in the relaxation-time approximation.", "Our own correction for the longest sound waves, which phono3py's mesh samples poorly, gives 8% of the conductivity.", "Tunnelling isn't calculated again for the mean values without four-phonon scattering, with one isotope of each element and in grains, but is held at 0.42 W/(m K).", "By the fitted force constants, the lowest optical mode at Γ is 148 cm⁻¹, moving the atoms mostly along c, with 100% of its kinetic energy on P (100% on P2); and the lowest mode of the waves that double the cell, at M, is 90 cm⁻¹, moving the atoms mostly along c, with 53% of its kinetic energy on Ca (29% on Ca1 and 24% on Ca2) and 47% on P (30% on P1 and 17% on P2).", "A separate calculation of its harmonic spectrum, by frozen waves, found no imaginary mode at its own wavevectors.", "The remaining notes are on the crystal's structure and ground state.", "At its size, the gap in r²SCAN is typically 20 to 40% too narrow, by our tests, and can be under half the real one."]}, "run_times": {"this_property": ["Drawing of randomly displaced supercells: 2 s on 4 vCPUs (AMD EPYC).", "r²SCAN single point, 92 runs: from 9 s (48 atoms, 6 k-points) to 30 s (60 atoms, 6 k-points) on 16 vCPUs (AMD EPYC), summing to 22 min.", "r²SCAN single point, 2 runs (36 atoms, 2×2×2 k-mesh): 22 to 25 s each on 4 vCPUs (AMD EPYC).", "r²SCAN DFPT permittivity and Born charges with their ground state (12 atoms, 96 k-points, 288-point k-mesh for the density and further k-points of its own for the field's response): 65 s on 16 vCPUs (AMD EPYC).", "phono3py and FourPhonon, phonon Boltzmann transport with three-phonon scattering and randomly sampled four-phonon processes, after a fit of force constants to given forces (12 atoms, 891 three-phonon q-points): 3.5 min on 16 vCPUs (Intel Xeon).", "Together these used 7.2 vCPU-hours."]}}